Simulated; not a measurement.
{"formula": "SiC", "space_group": "F-43m", "property": "relaxed structure and ground state", "method": {"name": "MS2", "program": "VASP 6.6.1", "in_general": "The crystal is relaxed with density functional theory in VASP, a plane-wave PAW code, using MS2, a meta-GGA functional, with spin. DFT starts from a learned potential's guess (PET-MAD or PET-OMat) where that lies near the starting structure, and from the starting structure too where the guess goes far. A few collinear magnetic orders are tried wherever a moment survives, and the relaxation keeps the starting symmetry unless such an order lowers it. All this is at 0 K, for perfectly ordered crystals, without zero-point energy, spin–orbit coupling, a Hubbard U or long-range dispersion forces. VASP gives the energies, forces and stresses, and our own optimiser moves the atoms and the cell, with the stress corrected for the finite cutoff. In our tests, runs on one structure settled in states up to 0.17 eV per atom apart, and volumes were up to 8% too small."}, "structure": {"cell": {"a": 4.352}, "sites": [["Si", "4a", 0, 0, 0], ["C", "4c", 0.25, 0.25, 0.25]], "relaxed_in": "MS2", "starting_structure": "a measured one from the Crystallography Open Database", "before_relaxation": {"space_group": "F-43m", "cell": {"a": 4.358}, "sites": [["Si", "4a", 0, 0, 0], ["C", "4c", 0.25, 0.25, 0.25]]}}, "values": {"volume_Å3_per_atom": 10.31, "density_g_per_cm3": 3.23, "formation_energy_eV_per_atom": -0.246, "band_gap_eV": 1.66, "least_direct_gap_eV": 4.86, "magnetic_order": "none"}, "measured": ["Measured at an unlisted temperature: a = 4.358 Å (Burdick and Owen, Journal of the American Chemical Society, 1918; COD 1011031). Cells that old were often given in kX units, and so may be 0.2% too short. The relaxed volume is 0.4% smaller."], "notes_on_the_results": {"notes": ["Relaxed SiC: space group F-43m, 2 atoms in the primitive cell, 10.31 Å³ per atom, 3.23 g/cm³", "Neighbours: Si has 4 C at 1.88 Å [SiC₄ tetrahedron]. C has 4 Si at 1.88 Å. The shortest Si–Si distance is 3.08 Å.", "Formation energy: −0.246 eV per atom, from Si (space group Fd-3m) and graphite (space group P6_3/mmc).", "Magnetism: no moments survive from a start with parallel spins.", "Band gap (MS2): 1.66 eV, indirect, from Γ to X. The least direct gap is 4.86 eV, at X."]}, "run_times": {"this_calculation": ["VASP, MS2 single point, 2 runs (2 atoms): 12 s (6×6×6 k-mesh, spin-polarised, light settings) and 13 s (10×10×10 k-mesh) on 4 vCPUs (AMD EPYC).", "The learned potential PET-OMat, finite-difference Hessian to precondition DFT's relaxation (2 atoms): 8 s on 4 vCPUs (AMD EPYC).", "VASP, MS2 relaxation (2 atoms, 6×6×6 k-mesh, 3 steps): 24 s on 4 vCPUs (AMD EPYC).", "VASP, MS2 single point with band energies (2 atoms, 432 k-points, bands at 133 k-points): 41 s on 4 vCPUs (AMD EPYC).", "Together these used 6.5 vCPU-minutes."]}}